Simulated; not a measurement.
{"material": "amorphous SiO₂/largely crystalline HfO₂ with an oxide layer of 50% Ce and 50% W", "family": "dipole layers between amorphous silica and largely crystalline hafnia", "design": {"dopant": "Ce", "codopant": "W", "share": 50}, "added_cations_1e14_per_cm2": {"Ce": 3.63, "W": 3.63}, "method": "Learned potentials made this structure. NEP89 quenched the two films, and PET-MAD relaxed them, and then, with every mass set to 25 u, melted the middle of the stack at 5000 K, held it at 3200 K for 4.5 ps, cooled it to 1400 K in 9 ps and then to 100 K, and relaxed it. r²SCAN at 500 eV (PAW, Γ point, dipole correction) then relaxed it for up to 12 steps, towards 0.12 eV/Å. Atoms tagged 0 stayed where the potentials put them, and those tagged 2 moved as one body. The undoped stacks' and crystalline oxides' values were calculated beforehand in the DFT code, with the same PAW files. A threshold shift is the vacuum step of a blank, which is the same stack with a layer of HfO₂, less this stack's.", "check_against_measurements": "This method missed its check: for six elements, differences between mean shifts were 0.32 V off, where 0.25 was allowed and predicting no change gives 0.44. That supports a large change's direction, and not its size. The other quantities are unchecked. No measured shift was compared for Ce. No measured shift was compared for W.", "limits": "There is no silicon channel, gate metal or fixed charge, and the layer was put at the interface by hand. The potentials have no explicit long-range electrostatics. PET-MAD's energies favour large dipoles more than r²SCAN's do, so it probably exaggerates differences between layers. The slab's free faces can set its gap. The melt's height is fixed by an assumed volume for each oxide, which the added thickness mostly repeats.", "note": "This is one small glass. Its step scatters from glass to glass by 0.6 to 1.2 V, depending on the layer, so only the mean of many is a prediction. A state's shares are as the DFT code divides it among the atoms, and another division would give other shares.", "zero_of_the_shifts": "The blank only adds HfO₂ to HfO₂, which should shift nothing, yet its vacuum step lies 0.26 ± 0.05 V from that of the stack with no layer, for an unknown cause. So the zero of these shifts is unsure by about that much, and those from the blank were mostly more negative than the measured ones.", "threshold_shift_of_all_cells_V": {"mean": -0.465, "standard_error": 0.059, "cells": 124, "mean_from_the_stack_with_no_layer": -0.196}, "r2SCAN": {"vacuum_step_hafnia_less_silica_eV": -0.755, "slab_gap_eV": 1.176, "highest_filled_state_shares": {"O": 0.72, "Si": 0.0, "Hf": 0.01, "Ce": 0.27, "W": 0.0}, "lowest_empty_state_shares": {"O": 0.03, "Si": 0.0, "Hf": 0.0, "Ce": 0.97, "W": 0.0}, "threshold_shift_V": -0.794, "largest_force_left_eV_per_angstrom": 0.093, "dopants": {"Ce": {"effective_coordination_number": 3.97, "oxygen_bond_angstrom": 2.139, "share_of_its_oxygens_on_Si": 0.29, "share_of_its_oxygens_on_Hf": 0.36}, "W": {"effective_coordination_number": 4.24, "oxygen_bond_angstrom": 1.802, "share_of_its_oxygens_on_Si": 0.19, "share_of_its_oxygens_on_Hf": 0.38}}, "Si_O_Si_bridges": 44, "oxygens_on_one_Si": 8, "O_O_bonds": 0}, "structure_from_the_learned_potentials": {"cell_angstrom": [10.5, 10.5, 30.0], "elements": "O O Si O O O O O O O Si O O O Si Si O O Si Si O O Si Si O O Si O Si Si O Si Si Si Si Si O Si Si O Si O Si O O O O O Si O O O O O O Si O O O O O O O Si O O Si O O O O O Hf O O Hf O O O O O Hf Hf Hf O Hf O O O O Hf O O O Hf O O Hf Hf O O O O O O O Hf O O O Hf Hf Hf O O O O O O O O Hf O O O Hf Hf Hf O Hf O Hf O O Hf O O O O Hf Hf Hf O O Ce W W O O O O O O O O O O O O O Ce O Ce O O Ce O O O O W W", "tags": "0101110100101101000010010111110001110000000001010000111101111101111110002112122122111122222122111122112112122111211221212211211212222112112212211111111111111111111111111111", "positions_angstrom": [[8.918, 8.432, 8.263], [2.969, 0.255, 12.055], [9.775, 1.052, 7.029], [7.854, 10.098, 10.072], [9.73, 8.215, 10.858], [5.476, 0.588, 10.929], [4.837, 8.443, 7.861], [10.292, 6.593, 12.988], [6.283, 1.078, 8.477], [0.777, 1.049, 6.442], [5.923, 8.36, 12.865], [5.702, 6.305, 5.433], [0.888, 10.375, 10.589], [4.97, 6.674, 9.881], [7.134, 6.383, 6.305], [1.446, 10.155, 12.114], [3.78, 4.45, 5.178], [2.109, 9.531, 5.317], [1.842, 8.138, 6.158], [5.511, 2.351, 7.831], [1.593, 4.592, 14.418], [2.535, 3.349, 7.131], [4.111, 5.93, 5.828], [7.9, 3.836, 10.275], [6.579, 3.515, 7.608], [9.578, 0.786, 15.501], [0.455, 1.231, 9.862], [1.252, 6.404, 10.802], [0.387, 7.432, 11.72], [8.513, 8.599, 9.827], [4.159, 5.885, 7.452], [8.142, 3.76, 7.33], [2.794, 3.078, 8.7], [10.116, 3.251, 11.977], [2.014, 4.992, 10.992], [9.33, 6.614, 14.31], [8.94, 2.442, 6.73], [2.239, 0.499, 6.015], [9.228, 8.556, 6.672], [8.087, 7.658, 5.903], [5.133, 6.892, 8.296], [8.111, 5.044, 6.305], [3.501, 2.99, 5.867], [4.367, 2.756, 8.9], [4.866, 2.257, 6.357], [10.084, 1.983, 10.981], [2.849, 6.98, 5.51], [6.695, 4.888, 10.53], [3.508, 9.333, 8.19], [3.264, 0.193, 7.296], [6.653, 6.576, 7.847], [2.259, 8.384, 7.727], [7.406, 7.494, 10.183], [1.026, 3.929, 11.663], [3.189, 5.025, 12.154], [4.182, 10.144, 11.172], [0.204, 7.961, 6.215], [2.531, 4.444, 9.569], [7.385, 2.3, 10.432], [6.159, 6.85, 12.304], [4.661, 8.857, 12.008], [1.369, 1.406, 16.939], [8.663, 4.085, 8.841], [6.793, 0.845, 10.008], [3.565, 9.71, 9.739], [8.911, 4.201, 11.476], [6.334, 6.444, 10.75], [1.778, 1.983, 9.303], [0.537, 0.304, 13.279], [9.102, 10.183, 6.42], [2.8, 1.732, 5.084], [9.939, 0.973, 8.649], [10.442, 8.049, 24.489], [5.81, 2.774, 20.919], [3.852, 1.424, 19.813], [6.942, 2.801, 24.491], [1.566, 5.75, 21.365], [1.695, 4.094, 24.863], [3.442, 1.326, 23.102], [8.886, 8.156, 14.508], [10.44, 9.3, 22.905], [3.442, 2.8, 24.489], [2.0, 1.546, 18.846], [3.536, 10.051, 20.619], [10.071, 9.745, 18.58], [10.341, 6.521, 20.399], [8.692, 1.655, 24.916], [3.442, 6.576, 23.104], [6.943, 6.576, 23.103], [8.691, 9.344, 24.863], [8.692, 5.463, 23.391], [8.664, 0.198, 21.301], [10.443, 6.578, 23.1], [1.691, 1.653, 24.914], [9.84, 5.026, 17.498], [4.94, 5.34, 21.31], [5.535, 4.337, 18.983], [10.392, 9.772, 20.581], [3.442, 8.05, 24.49], [5.192, 1.654, 24.915], [1.22, 8.093, 20.289], [0.054, 1.526, 19.624], [10.442, 1.327, 23.103], [10.215, 6.863, 18.432], [1.972, 2.955, 20.559], [5.193, 6.904, 24.915], [6.405, 5.883, 18.02], [6.941, 9.299, 22.907], [10.441, 4.051, 22.909], [1.08, 8.865, 15.969], [7.022, 1.156, 20.443], [7.079, 4.405, 20.573], [6.944, 8.049, 24.49], [7.004, 9.77, 19.461], [8.397, 2.844, 20.748], [5.188, 4.094, 24.864], [8.689, 4.096, 24.865], [1.627, 5.499, 17.092], [6.942, 1.326, 23.104], [5.402, 0.038, 21.332], [8.694, 6.903, 24.916], [5.192, 0.213, 23.39], [8.786, 5.392, 21.306], [1.673, 0.098, 21.305], [3.442, 4.05, 22.905], [4.012, 3.444, 20.242], [7.031, 8.439, 20.78], [1.691, 0.214, 23.388], [7.443, 1.692, 18.556], [5.192, 5.464, 23.391], [5.191, 9.344, 24.864], [8.691, 0.215, 23.39], [6.942, 4.049, 22.907], [8.083, 4.883, 18.504], [3.376, 6.584, 20.866], [1.69, 9.344, 24.861], [3.184, 3.2, 18.164], [0.055, 4.563, 19.444], [3.442, 9.298, 22.906], [10.442, 2.8, 24.491], [10.459, 3.227, 20.841], [1.691, 5.464, 23.391], [1.691, 6.903, 24.916], [7.264, 2.828, 14.239], [0.758, 2.18, 15.086], [6.079, 8.895, 16.079], [3.195, 4.185, 13.864], [6.917, 7.634, 17.036], [3.152, 5.357, 19.356], [7.128, 9.423, 12.8], [1.421, 8.539, 12.286], [3.706, 4.244, 15.76], [5.504, 8.181, 14.456], [9.962, 2.856, 13.514], [4.43, 6.288, 17.299], [2.468, 10.072, 18.839], [4.701, 9.436, 16.929], [8.034, 5.655, 13.833], [9.926, 3.155, 16.779], [5.161, 4.646, 13.742], [8.837, 10.172, 13.912], [7.184, 10.254, 15.812], [1.271, 8.408, 17.713], [9.725, 5.945, 15.707], [9.04, 8.111, 20.804], [9.137, 1.091, 17.654], [6.653, 4.788, 16.188], [6.718, 6.685, 19.861], [4.345, 8.211, 20.377], [2.979, 2.477, 13.725], [6.8, 4.463, 14.464], [3.242, 4.916, 17.433]]}, "structure_after_r2SCAN": {"cell_angstrom": [10.5, 10.5, 30.0], "elements": "O O Si O O O O O O O Si O O O Si Si O O Si Si O O Si Si O O Si O Si Si O Si Si Si Si Si O Si Si O Si O Si O O O O O Si O O O O O O Si O O O O O O O Si O O Si O O O O O Hf O O Hf O O O O O Hf Hf Hf O Hf O O O O Hf O O O Hf O O Hf Hf O O O O O O O Hf O O O Hf Hf Hf O O O O O O O O Hf O O O Hf Hf Hf O Hf O Hf O O Hf O O O O Hf Hf Hf O O Ce W W O O O O O O O O O O O O O Ce O Ce O O Ce O O O O W W", "tags": "0101110100101101000010010111110001110000000001010000111101111101111110002112122122111122222122111122112112122111211221212211211212222112112212211111111111111111111111111111", "positions_angstrom": [[8.918, 8.432, 8.263], [3.015, 0.285, 12.028], [9.775, 1.052, 7.029], [7.882, 10.106, 10.061], [9.795, 8.221, 10.803], [5.51, 0.602, 10.924], [4.837, 8.443, 7.861], [10.414, 6.626, 12.911], [6.283, 1.078, 8.477], [0.777, 1.049, 6.442], [6.006, 8.368, 12.85], [5.702, 6.305, 5.433], [0.909, 10.389, 10.568], [4.994, 6.673, 9.882], [7.134, 6.383, 6.305], [1.496, 10.185, 12.082], [3.78, 4.45, 5.178], [2.109, 9.531, 5.317], [1.842, 8.138, 6.158], [5.511, 2.351, 7.831], [1.838, 4.534, 14.4], [2.535, 3.349, 7.131], [4.111, 5.93, 5.828], [7.933, 3.835, 10.289], [6.579, 3.515, 7.608], [9.775, 0.853, 15.565], [0.467, 1.244, 9.849], [1.376, 6.46, 10.746], [0.481, 7.472, 11.65], [8.539, 8.604, 9.827], [4.159, 5.885, 7.452], [8.142, 3.76, 7.33], [2.794, 3.078, 8.7], [10.206, 3.301, 11.975], [2.112, 5.038, 10.974], [9.506, 6.744, 14.254], [8.94, 2.442, 6.73], [2.239, 0.499, 6.015], [9.228, 8.556, 6.672], [8.087, 7.658, 5.903], [5.133, 6.892, 8.296], [8.111, 5.044, 6.305], [3.501, 2.99, 5.867], [4.367, 2.756, 8.9], [4.866, 2.257, 6.357], [10.148, 2.036, 10.973], [2.849, 6.98, 5.51], [6.728, 4.888, 10.526], [3.508, 9.333, 8.19], [3.264, 0.193, 7.296], [6.653, 6.576, 7.847], [2.259, 8.384, 7.727], [7.436, 7.499, 10.182], [1.09, 4.017, 11.658], [3.324, 5.054, 12.097], [4.228, 10.147, 11.164], [0.204, 7.961, 6.215], [2.557, 4.452, 9.546], [7.427, 2.295, 10.442], [6.212, 6.851, 12.296], [4.732, 8.881, 12.013], [1.784, 1.537, 16.892], [8.663, 4.085, 8.841], [6.821, 0.851, 9.999], [3.59, 9.704, 9.74], [8.943, 4.195, 11.5], [6.365, 6.443, 10.744], [1.791, 1.976, 9.287], [0.588, 0.354, 13.232], [9.102, 10.183, 6.42], [2.8, 1.732, 5.084], [9.939, 0.973, 8.649], [11.034, 8.303, 24.407], [6.356, 3.015, 20.892], [4.421, 1.674, 19.718], [7.533, 3.055, 24.41], [2.136, 5.943, 21.276], [2.286, 4.348, 24.781], [4.033, 1.58, 23.02], [9.085, 8.301, 14.422], [11.032, 9.555, 22.824], [4.033, 3.054, 24.407], [2.552, 1.804, 18.77], [4.106, 10.3, 20.542], [10.638, 9.977, 18.534], [10.931, 6.76, 20.281], [9.284, 1.91, 24.834], [4.033, 6.831, 23.022], [7.534, 6.83, 23.021], [9.282, 9.598, 24.782], [9.284, 5.718, 23.309], [9.266, 0.444, 21.212], [11.034, 6.832, 23.018], [2.282, 1.908, 24.832], [10.414, 5.261, 17.386], [5.505, 5.618, 21.229], [6.115, 4.572, 18.962], [11.005, 9.984, 20.522], [4.034, 8.304, 24.409], [5.783, 1.908, 24.833], [1.827, 8.301, 20.246], [0.624, 1.782, 19.572], [11.033, 1.581, 23.021], [10.802, 7.101, 18.328], [2.537, 3.208, 20.466], [5.784, 7.158, 24.834], [6.955, 6.06, 17.923], [7.532, 9.554, 22.825], [11.032, 4.305, 22.827], [1.506, 9.071, 15.778], [7.576, 1.392, 20.425], [7.631, 4.65, 20.537], [7.535, 8.303, 24.408], [7.598, 9.991, 19.407], [8.956, 3.091, 20.648], [5.779, 4.349, 24.782], [9.28, 4.35, 24.784], [2.115, 5.776, 16.97], [7.534, 1.581, 23.022], [5.969, 0.286, 21.257], [9.286, 7.158, 24.834], [5.783, 0.468, 23.309], [9.384, 5.616, 21.212], [2.258, 0.354, 21.244], [4.033, 4.304, 22.824], [4.584, 3.684, 20.171], [7.639, 8.644, 20.696], [2.282, 0.468, 23.306], [7.914, 1.916, 18.524], [5.783, 5.718, 23.309], [5.783, 9.598, 24.782], [9.282, 0.469, 23.308], [7.533, 4.303, 22.826], [8.652, 5.117, 18.303], [3.914, 6.84, 20.768], [2.281, 9.599, 24.78], [3.729, 3.444, 18.055], [0.606, 4.779, 19.335], [4.034, 9.553, 22.824], [11.034, 3.054, 24.41], [11.026, 3.498, 20.776], [2.282, 5.718, 23.309], [2.282, 7.158, 24.834], [7.604, 2.818, 14.249], [1.043, 2.208, 15.004], [6.138, 8.927, 16.014], [3.454, 4.208, 13.801], [7.255, 7.854, 16.92], [3.707, 5.631, 19.225], [7.223, 9.419, 12.798], [1.495, 8.579, 12.244], [4.037, 4.428, 15.623], [5.578, 8.141, 14.433], [10.145, 2.894, 13.514], [4.963, 6.444, 17.123], [2.962, 10.344, 18.816], [4.738, 9.369, 16.909], [8.208, 5.759, 13.859], [10.448, 3.337, 16.697], [5.459, 4.497, 13.582], [8.873, 10.347, 13.959], [7.068, 10.36, 15.57], [1.826, 8.729, 17.529], [10.031, 6.13, 15.627], [9.639, 8.337, 20.73], [9.674, 1.351, 17.736], [6.893, 4.787, 16.136], [7.318, 6.903, 19.746], [4.889, 8.459, 20.268], [3.265, 2.489, 13.702], [7.061, 4.441, 14.42], [3.719, 5.153, 17.321]]}, "run_times": ["melt and quench of 2 cells with the learned potential PET-MAD, 64 runs (172 atoms): 3,196 to 5,453 s each on 4 vCPUs (AMD EPYC).", "r²SCAN relaxation, 128 runs (172 atoms): 432 to 8,788 s each on 16 vCPUs (AMD EPYC, Intel Xeon).", "HSE06 single point, 4 runs (172 atoms): 599 to 1,943 s each on 16 vCPUs (AMD EPYC, Intel Xeon)."]}